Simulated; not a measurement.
{"formula": "Sr2MgSb2", "space_group": "Cmc2_1", "property": "band gap under pressure", "method": {"name": "r²SCAN+rVV10, from cells of slightly less and more volume with the shape and atoms relaxed, at 0 K", "program": "dft", "known_error": "In our tests of r²SCAN on nine mostly stiff crystals without moments, the gap's dE/d ln V was on average 1.0 eV from the measured one and its dE/dP 7 meV per GPa, though a soft crystal's error per GPa can be many times that."}, "notes": ["The slopes leave out spin–orbit coupling, which can change them.", "The remaining notes are on the crystal's structure and ground state.", "Without spin–orbit coupling, a narrow gap in r²SCAN+rVV10 of a compound of Sb, Te, Hg or Tl can be too wide as well as too narrow.", "With spin–orbit coupling a gap in r²SCAN+rVV10 is usually too narrow, so it needn't be nearer the real one than the gap without."], "structure": {"cell": {"a": 4.766, "b": 17.834, "c": 7.938}, "sites": [["Sr", "4a", 0, 0.0293, 0], ["Sr", "4a", 0, 0.2027, 0.3264], ["Mg", "4a", 0, 0.4051, 0.1545], ["Sb", "4a", 0, 0.1713, 0.7423], ["Sb", "4a", 0, 0.4364, 0.7891]], "relaxed_in": "r²SCAN+rVV10", "starting_structure": "a calculated one, made by putting other elements into a structure from the Materials Project or the Crystallography Open Database and relaxing it with the learned potential PET-OMat"}, "values": {"gap_slope_with_pressure_meV_per_GPa": -109, "gap_slope_with_log_volume_eV": 3.58, "least_direct_gap_slope_with_log_volume_eV": 3.24, "hydrostatic_bulk_modulus_GPa": 32.8}, "ground_state": {"method": "r²SCAN+rVV10", "program": "dft", "energy_above_hull_meV_per_atom": 0, "band_gap_eV": 1.17, "band_gap_with_spin_orbit_eV": 1.01, "magnetic_order": "none"}, "notes_on_the_results": {"notes": ["With 2% less and more volume (steps of 0.02 in ln V), and the shape and atoms relaxed, the pressure changes by +0.67 and −0.64 GPa, which is a bulk modulus of 32.8 GPa. Each 1% of volume changes a by 0.13%, b by 0.23% and c by 0.64%.", "The r²SCAN+rVV10 gap changes by −75 meV when squeezed and by +68 meV when stretched, so dE/d ln V is 3.58 eV and dE/dP is −109.2 meV per GPa.", "The least direct gap changes by −65 meV when squeezed and by +65 meV when stretched, so its dE/d ln V is 3.24 eV and its dE/dP is −98.9 meV per GPa."]}, "run_times": {"this_property": ["r²SCAN+rVV10 relaxation in a fixed cell, 8 runs (10 atoms, 144 k-points): from 12 s (2 steps) to 26 s (4 steps) on 16 vCPUs (AMD EPYC), summing to 2.4 min.", "r²SCAN+rVV10 single point with band energies, 3 runs (10 atoms, 36 k-points): from 23 s (bands at 18 k-points) to 29 s (bands at 31 k-points) on 4 vCPUs (AMD EPYC), summing to 80 s.", "Together these used 44 vCPU-minutes."]}}